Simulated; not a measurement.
{"formula": "YCo2B2", "space_group": "I4/mmm", "property": "vacancy", "of": {"defect": "Co vacancy", "charge": 0}, "method": {"name": "r²SCAN supercell, relaxed in a fixed cell", "program": "dft", "known_error": "In 25 pure metals the vacancy's energy was 0.3 eV from the measured one on average and up to 1.1 eV off; no alloy or metallic compound was checked, and of magnetic compounds only two oxides, whose O vacancies were 0.3 and 0.9 eV too high."}, "notes": ["It is in a supercell of 60 atoms that repeats every 9.4 Å.", "In the compound the chemical potential of Co is at most its element's, and wherever it is lower, the vacancy costs less by as much."], "caution": "The crystal's structure or ground state is in some doubt; see the notes after the results.", "structure": {"cell": {"a": 3.531, "c": 9.425}, "sites": [["Y", "2a", 0, 0, 0], ["Co", "4d", 0, 0.5, 0.25], ["B", "4e", 0, 0, 0.3451]], "relaxed_in": "r²SCAN", "starting_structure": "a calculated one from the Materials Project"}, "values": {"formation_energy_with_its_atom_put_in_its_element_eV": 3.28, "the_same_with_no_atom_moved_eV": 3.39, "element_as": "ferromagnetic fcc Co (space group Fm-3m, lower in r²SCAN than its usual form)", "change_of_net_moment_muB": 0.0}, "ground_state": {"method": "r²SCAN", "program": "dft", "energy_above_hull_meV_per_atom": 0, "magnetic_order": "none"}, "notes_on_the_results": {"notes": ["Relaxing moves the nearest atoms: 4 B by 0.13 Å inwards.", "A learned potential (PET-OMat) gave DFT its first guess, and found no other low minimum by pushing the atoms around this vacancy.", "The remaining notes are on the crystal's structure and ground state.", "Learned potentials relaxed some other structures of this formula and put them higher, and DFT didn't calculate them, so one may still be lower."]}, "run_times": {"this_property": ["The learned potential PET-OMat, relaxations of a supercell with a vacancy (59 atoms, 1 defect position): 24 s on 16 vCPUs (AMD EPYC).", "r²SCAN relaxation in a fixed cell, 2 runs (3×3×3 k-mesh): 28 s (60 atoms, 4 steps) and 50 s (59 atoms, 7 steps) on 16 vCPUs (AMD EPYC).", "r²SCAN single point, 4 runs (59 atoms): from 19 s (3×3×3 k-mesh) to 87 s (192 k-points) on 16 vCPUs (AMD EPYC), summing to 3.4 min.", "r²SCAN single point, 2 runs (5 atoms): 6 s (324 k-points) and 14 s (2,304 k-points) on 4 vCPUs (AMD EPYC).", "Together these used 82 vCPU-minutes.", "Its runs, timed or not, include those on the perfect crystal, but not any shared ones behind its element's energy."]}}